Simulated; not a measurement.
{"formula": "FeGeOSe", "space_group": "Pca2_1", "property": "relaxed structure and formation energy", "method": {"name": "r²SCAN", "program": "dft", "known_error": "On compounds other than oxides and halides in our tests, it missed measured formation enthalpies by 0.06 eV per atom and volumes by 1.6% on average. Its competing phases and elements may have used any of our builds. Put on one zero, their energies agreed within 0.13 meV per atom in nine of ten, but about one magnetic run in fifty ended in another state."}, "notes": ["The hull is built from a list of measured and predicted phases of these elements, in the same method. Most of those were relaxed by a learned potential and then loosely by DFT, which in a few left the potential's cell as it was.", "In our tests the cohesive energies of 22 transition metals missed by 0.4 eV per atom on average, and a compound carries its elements' errors in proportion.", "Its gap is called direct or indirect in the zone of the magnetic cell, which is twice as large as the crystal's primitive cell and folds its bands.", "r²SCAN can choose the wrong magnetic order, or give one to a crystal that really has none."], "caution": "Some of these results are doubtful; see the notes after them.", "values": {"formation_energy_eV_per_atom": -0.672, "energy_above_hull_meV_per_atom": 215, "cohesive_energy_eV_per_atom": 4.15, "band_gap_eV": 0.8, "gap_is_direct": false, "least_direct_gap_eV": 0.85, "density_g_per_cm3": 4.85, "volume_Å3_per_atom": 19.12, "magnetic_order": "antiferromagnetic", "kind_of_order_is_decided_in_this_method": true, "net_moment_μB_per_formula_unit": 0.0, "dimensions_of_bonding": 3, "is_polar": true, "nearest_neighbours_Å": {"Ge–O": 1.89, "Fe–O": 1.94, "Fe–Se": 2.49}, "neighbours": {"Fe": "1 O at 1.94 Å and 4 Se (1 at 2.49, 2 at 2.55 and 1 at 2.83 Å) [FeOSe₄ trigonal bipyramid]", "Ge": "2 O at 1.89 and 1.94 Å (103° apart) and 1 Se at 2.63 Å [GeO₂Se trigonal pyramid]", "O": "2 Ge at 1.89 and 1.94 Å and 1 Fe at 1.94 Å", "Se": "4 Fe (1 at 2.49, 2 at 2.55 and 1 at 2.83 Å) and 1 Ge at 2.63 Å"}, "shortest_distances_of_other_pairs_Å": {"Fe–Ge": 3.02, "Ge–Ge": 3.53, "Fe–Fe": 3.7}, "lowest_mixture_of_other_formulas": [{"formula": "FeSe", "space_group": "P4/nmm", "share_of_atoms": 0.5, "formation_energy_eV_per_atom": -0.411, "structure_is_from": "the Materials Project"}, {"formula": "GeO2", "space_group": "P4_2/mnm", "share_of_atoms": 0.375, "formation_energy_eV_per_atom": -1.818, "structure_is_from": "the Materials Project"}, {"formula": "Ge", "share_of_atoms": 0.125}], "energy_above_that_mixture_meV_per_atom": 215}, "structure": {"cell": {"a": 8.091, "b": 7.036, "c": 5.373}, "sites": [["Fe", "4a", 0.0876, 0.1496, 0], ["Ge", "4a", 0.1088, 0.6089, 0.1415], ["O", "4a", 0.0233, 0.4112, 0.9421], ["Se", "4a", 0.0978, 0.1329, 0.4741]], "relaxed_in": "r²SCAN", "before_relaxation": {"source": "a calculated one from the Open Quantum Materials Database", "space_group": "Pca2_1", "cell": {"a": 7.809, "b": 7.351, "c": 5.507}, "sites": [["Fe", "4a", 0.0883, 0.1568, 0], ["Ge", "4a", 0.118, 0.5994, 0.134], ["O", "4a", 0.0242, 0.4114, 0.9346], ["Se", "4a", 0.0816, 0.1394, 0.4716]]}}, "notes_on_the_results": {"notes": ["DFT reaches this structure both by itself and after a learned potential has taken the relaxation's first steps. No distortion of lower symmetry was looked for, except any that an order of spins or orbitals brings, so the crystal may be unstable against one.", "Through its 1 O and 4 Se, Fe shares edges with 4 Fe and 1 Ge, and corners with 4 Fe (Fe–Se–Fe 129 to 174°) and 4 Ge. Through its 2 O and 1 Se, Ge shares an edge with 1 Fe, and corners with 4 Fe and 2 Ge (Ge–O–Ge 137°).", "The formation energy is relative to ferromagnetic bcc Fe, diamond Ge, O₂ molecules and trigonal Se.", "Another structure of this formula, one from OQMD in space group Pca2_1 too, lies 2 meV per atom above the crystal, which counts as a tie, and has nearly the same volume.", "In its magnetic order, a distortion shifts atoms by up to 0.02 Å, which is averaged out in the structure that is given.", "Without a U, the gap in r²SCAN of a compound with moments on an open d shell can be several times too narrow."]}, "run_times": {"relaxation_and_ground_state": ["The learned potential PET-OMat, first guess at the structure, which DFT may not use (16 atoms): 8 s on 4 vCPUs (Intel Xeon).", "r²SCAN single point, 7 runs (16 atoms): from 17 s (60 k-points, light settings) to 45 s (72 k-points, spin-polarised, light settings) on 4 vCPUs (Intel Xeon), summing to 4.2 min.", "r²SCAN single point, 19 runs (spin-polarised): from 10 s (16 atoms, 60 k-points, light settings) to 57 s (32 atoms, 75 k-points) on 16 vCPUs, summing to 7.4 min.", "r²SCAN relaxation, 3 runs (spin-polarised): from 24 s (16 atoms, 36 k-points, 6 steps) to 55 s (32 atoms, 36 k-points, 7 steps) on 16 vCPUs (AMD EPYC), summing to 1.9 min.", "r²SCAN single point with band energies, 3 runs (32 atoms, 75 k-points, spin-polarised): from 99 s (bands at 25 k-points) to 2.6 min (bands at 77 k-points) on 16 vCPUs, summing to 6.1 min.", "Together these used 4.4 vCPU-hours."]}}